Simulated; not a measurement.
{"formula": "Na3NiRh3S8", "space_group": "R-3m", "property": "orbital make-up of the electronic states", "method": {"name": "r²SCAN, with Löwdin's projections of the states", "program": "our DFT code", "known_error": "In our tests on 61 crystals, our DFT code and VASP agreed within 0.05 eV on a centre and 1 point on a share nine times in ten, but another choice of orbitals often changes a share by 10 to 60% of itself, and typically moves a centre by 0.1 eV, or by 0.3 for an early metal's d and 0.7 for a metal's p."}, "notes": ["Our DFT code projects the states on free atoms' orbitals, made orthogonal by Löwdin's method, and our own script averages over energy, so counts and shares are approximate.", "A shell's centre is the mean energy of the middle 80% of its filled states, over all its element's atoms, and its marks are the means around their 10% and 90% points. Its count includes its share of the bonds, so a formally empty shell has one too.", "Energies are from the valence-band top, and states are counted down to −12 eV, or −17 for S 3p. A shell may have gaps between its marks, so its centre is a mean and needn't be a level. Weight in a distant band can pull a mark far out, and the centre too.", "The shares of the highest filled and the lowest empty state are means over any states that are degenerate with them. Those within 0.3 eV can differ, since a flatter band nearby can outweigh that state.", "The rest of the states lies in shells that aren't named, such as most elements' outer s, or in no orbital, as between the atoms. Most metals' empty p shells aren't projected on, so their neighbours' counts and shares take in part of that weight."], "structure": {"cell": {"a": 7.063, "c": 19.267}, "sites": [["Na", "9d", 0.5, 0, 0.5], ["Ni", "3a", 0, 0, 0], ["Rh", "9e", 0.5, 0, 0], ["S", "6c", 0, 0, 0.2694], ["S", "18h", 0.1614, 0.8386, 0.0613]], "relaxed_in": "r²SCAN", "starting_structure": "a calculated one from the Alexandria database"}, "values": {"filled_shells": {"Ni 3d": {"electrons_per_atom": 8.5, "centre_eV": -2.66, "lower_mark_eV": -4.5, "upper_mark_eV": -1.4}, "Rh 4d": {"electrons_per_atom": 7.8, "centre_eV": -2.42, "lower_mark_eV": -5.1, "upper_mark_eV": -0.5}, "S 3p": {"electrons_per_atom": 4.6, "centre_eV": -3.22, "lower_mark_eV": -5.4, "upper_mark_eV": -0.6}}, "shares_within_0.3_eV_of_the_valence_band_top_percent": {"S 3p": 53, "Rh 4d": 43, "Ni 3d": 1, "the rest": 3}, "shares_within_0.3_eV_of_the_conduction_band_bottom_percent": {"S 3p": 51, "Ni 3d": 35, "Rh 4d": 7, "the rest": 7}, "shares_of_the_highest_filled_state_percent": {"Rh 4d": 54, "S 3p": 44, "the rest": 2}, "shares_of_the_lowest_empty_state_percent": {"S 3p": 45, "Ni 3d": 36, "Rh 4d": 9, "the rest": 10}}, "ground_state": {"method": "r²SCAN", "program": "our DFT code", "energy_above_hull_meV_per_atom": 22, "magnetic_order": "none"}, "notes_on_the_results": {"notes": ["The remaining notes are on the crystal's structure and ground state.", "At its size, the gap in r²SCAN is typically 20 to 40% too narrow, by our tests, and can be under half the real one."]}, "run_times": {"this_property": ["Our DFT code, r²SCAN single point with density of states (15 atoms, 5×5×5 k-mesh, 10×10×10 k-mesh for the density of states): 36 s on 16 vCPUs (Intel Xeon)."]}}